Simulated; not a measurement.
{"formula": "CHKN2", "space_group": "P2_12_12_1", "property": "surface energy and band edges", "of": {"face": "(0 1 0)", "termination": "H, with H at 0.23 Å and CN2 at 0.36 Å beneath it as cut"}, "method": {"name": "r²SCAN+rVV10 on a slab, with HSE06 for the band edges that are marked so", "program": "dft", "known_error": "In our tests on ten faces, ionisation energies were on average 0.4 eV off in HSE06 and 0.8 in r²SCAN, and up to 1.1 and 1.7 too low (MgO), and seven faces' affinities 0.3 and 0.4 eV off on average, and up to 0.9 and 1.2; the surface energy is untested."}, "notes": ["The cut breaks 12.7 K–N (2.93 to 2.98 Å) bonds per nm², besides 6.4 H···N (2.00 Å) hydrogen bonds, for the two new faces together.", "The slab is bare and stoichiometric. A learned potential (PET-OMat) chose its cut and starting positions, from which r²SCAN+rVV10 relaxed it, with its middle held. A reconstruction may have been missed.", "The remaining notes are on the crystal's structure and ground state.", "The gap in r²SCAN+rVV10 is typically 20 to 30% too narrow, by our tests."], "values": {"surface_energy_J_per_m2": 0.28, "ionisation_energy_eV": 4.91, "electron_affinity_eV": 0.51, "ionisation_energy_hse06_eV": 5.48, "electron_affinity_hse06_eV": 0.14, "tensile_surface_stress_averaged_over_directions_N_per_m": 0.3, "outer_atoms_move_out_from_slab_middle_A": {"H": 0.84}}, "structure": {"cell": {"a": 7.059, "b": 8.863, "c": 8.89}, "sites": [["K", "4a", 0.0087, 0.2463, 0.1452], ["K", "4a", 0.2384, 0.106, 0.5094], ["C", "4a", 0.0185, 0.2548, 0.8097], ["C", "4a", 0.2291, 0.4413, 0.4951], ["N", "4a", 0.114, 0.4335, 0.3972], ["N", "4a", 0.1152, 0.8499, 0.703], ["N", "4a", 0.1324, 0.1574, 0.8301], ["N", "4a", 0.1371, 0.5607, 0.0908], ["H", "4a", 0.0752, 0.9533, 0.7442], ["H", "4a", 0.1729, 0.5209, 0.1955]], "relaxed_in": "r²SCAN+rVV10", "starting_structure": "a measured one from the Crystallography Open Database", "slab": {"atoms": 120, "thickness_A": 26.6, "surface_cell": {"a": 7.06, "b": 8.89, "gamma": 90.0}}}, "ground_state": {"method": "r²SCAN+rVV10", "program": "dft", "energy_above_hull_meV_per_atom": 21, "magnetic_order": "none"}, "run_times": {"this_property": ["The learned potential PET-OMat, first guess at the structure, which DFT may not use (40 atoms): 23 s on 4 vCPUs (AMD EPYC).", "The learned potential PET-OMat, screening and relaxations of candidate slabs, 4 runs: from 4.3 min (at most 128 atoms, 1 face) to 24 min (at most 128 atoms, 11 faces) on 16 vCPUs (AMD EPYC), summing to 53 min.", "r²SCAN+rVV10 relaxation in a fixed cell, 10 runs (6 k-points, cell with vacuum): from 42 s (80 atoms, 8 steps) to 1.8 min (80 atoms, 17 steps) on 16 vCPUs (AMD EPYC), summing to 13 min.", "r²SCAN+rVV10 single point, 18 runs: from 6 s (40 atoms, 24 k-points) to 44 s (120 atoms, 9 k-points, cell with vacuum) on 16 vCPUs (AMD EPYC), summing to 7.2 min.", "r²SCAN+rVV10 single point with band energies, 6 runs: from 10 s (40 atoms, 3×3×3 k-mesh, bands at 1 k-point) to 2.0 min (120 atoms, 6 k-points, bands at 14 k-points, cell with vacuum) on 16 vCPUs (AMD EPYC), summing to 8.6 min.", "HSE06 single point, 6 runs: from 34 s (40 atoms, 3×3×3 k-mesh) to 76 s (80 atoms, 4 k-points, cell with vacuum) on 16 vCPUs (AMD EPYC), summing to 5.8 min.", "Together these used 23 vCPU-hours.", "These runs were for 5 cuts of its faces together."]}}